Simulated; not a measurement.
{"formula": "Rb3NpO4(OH)2·H2O", "space_group": "P2_1/c", "property": "a calculation that gave no result", "of": {"calculation": "Bader's analysis"}, "method": {"name": "Bader's analysis, for the crystal as relaxed in r²SCAN", "program": "dft"}, "notes": ["The remaining notes are on the crystal's structure and ground state.", "Where empty 5f levels set the gap, that in r²SCAN can be far narrower than a hybrid functional's, and we haven't tested it against measurement.", "With spin–orbit coupling a gap in r²SCAN is usually too narrow, so it needn't be nearer the real one than the gap without."], "caution": "The crystal's structure or ground state is in some doubt; see the notes after the results.", "structure": {"cell": {"a": 6.446, "b": 11.266, "c": 13.562, "beta": 116.89}, "sites": [["Rb", "4e", 0.0098, 0.2196, 0.2432], ["Rb", "4e", 0.2602, 0.6222, 0.0534], ["Rb", "4e", 0.4607, 0.54, 0.6324], ["Np", "4e", 0.3719, 0.2058, 0.592], ["O", "4e", 0.0482, 0.1652, 0.0098], ["O", "4e", 0.0591, 0.0197, 0.8615], ["O", "4e", 0.1991, 0.1096, 0.6418], ["O", "4e", 0.2593, 0.1162, 0.4588], ["O", "4e", 0.3131, 0.5739, 0.8244], ["O", "4e", 0.4578, 0.6967, 0.4581], ["O", "4e", 0.4904, 0.2089, 0.227], ["H", "4e", 0.0132, 0.1111, 0.0559], ["H", "4e", 0.0816, 0.5409, 0.7084], ["H", "4e", 0.0594, 0.0776, 0.9181], ["H", "4e", 0.2967, 0.513, 0.871]], "relaxed_in": "r²SCAN", "starting_structure": "a calculated one from the Materials Project"}, "ground_state": {"method": "r²SCAN", "program": "dft", "energy_above_hull_meV_per_atom": 0, "magnetic_order": "none"}, "notes_on_the_results": {"notes": ["The DFT code has no result, since this run didn't finish.", "The remaining notes are on the crystal's structure and ground state.", "The ground state's band edges weren't searched for again with spin–orbit coupling, so its gap with that may be too wide."]}, "run_times": {"this_calculation": ["r²SCAN single point with Bader charges, stopped by an error, 3 runs (60 atoms, 54 k-points): 3.8 to 8.9 min each on 16 vCPUs (AMD EPYC), summing to 18 min."]}}